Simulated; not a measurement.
{"formula": "Hg2PaBr4", "space_group": "C2/m", "property": "Bader charges", "method": {"name": "r²SCAN+rVV10, with Bader's analysis of the density", "program": "our DFT code", "known_error": "In our tests on over 100 crystals, our DFT code's and VASP's mean charges of an element differed by 0.01 e in the median, and by about 0.3 e at most, in perchlorates, where our DFT code's match a calculation with all the electrons."}, "notes": ["A Bader charge is not an oxidation state: in a salt it's usually smaller, and in an alloy it also counts how the atoms share the space.", "Our own script averages the atoms' charges, and gives any maximum of the density on a bond between two like atoms of a non-metal or metalloid to those atoms.", "The values leave out spin–orbit coupling.", "The remaining notes are on the crystal's structure and ground state.", "Few compounds of Pa have been made, so a missing competing phase is likelier than usual.", "A partly filled 5f shell has several states in r²SCAN, and a calculation can end in one that is up to 0.1 eV per atom above the lowest, with another gap and another ranking of the magnetic orders.", "r²SCAN puts the filled 5f levels of protactinium too high and the empty ones too low, so the real gap may be much wider than r²SCAN's, as it was by 1.5 to 2 eV in our tests of three dioxides.", "r²SCAN+rVV10 can choose the wrong magnetic order, or give one to a crystal that really has none."], "caution": "The crystal's structure or ground state is in some doubt; see the notes after the results.", "structure": {"cell": {"a": 18.604, "b": 4.351, "c": 6.142, "beta": 99}, "sites": [["Hg", "4i", 0.2402, 0, 0.2962], ["Pa", "2a", 0, 0, 0], ["Br", "4i", 0.1069, 0, 0.7499], ["Br", "4i", 0.4293, 0, 0.7425]], "relaxed_in": "r²SCAN+rVV10", "starting_structure": "a calculated one from the Alexandria database"}, "values": {"mean_charges_e": {"Hg": 0.02, "Pa": 2.3, "Br": -0.58}, "mean_basin_volumes_Å3": {"Hg": 39.7, "Pa": 21.0, "Br": 36.3}}, "ground_state": {"method": "r²SCAN+rVV10", "program": "our DFT code", "energy_above_hull_meV_per_atom": 135, "magnetic_order": "antiferromagnetic"}, "notes_on_the_results": {"notes": ["The remaining notes are on the crystal's structure and ground state.", "The ground state's moments on protactinium are the spins alone, without the orbital moments that spin–orbit coupling brings. The real moments on protactinium, and their order, may be quite different, or they may vanish."]}, "run_times": {"this_property": ["Our DFT code, r²SCAN+rVV10 single point with Bader charges (14 atoms, 80 k-points, spin-polarised): 22 s on 16 vCPUs (AMD EPYC)."]}}